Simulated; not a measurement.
{"series": "Guests put into the same voids of amorphous Ti₃₅Al₁₅N₅₀, in which only the guest changes", "guest": "Sb", "host": "amorphous Ti₃₅Al₁₅N₅₀", "what": "One extra Sb atom, put in turn into each cell's roomiest void and the roomiest that lies 4.5 Å or more from that, and the lowest way that was found out of the place in which it comes to rest. That can be the site of a host atom, which it has pushed away. These are single hops, often uphill or with neighbours moving too, and not a path across the film.", "method": "Plane-wave PAW DFT in our DFT code, in neutral cells at the host's own lattice, with a Gaussian smearing of 0.1 eV and no vibrational terms. r²SCAN relaxed the atoms to about 0.025 eV/Å, and ran climbing-image elastic bands to 0.06, at the one k-point (¼, ¼, ¼) and without the program's default test that a top has only one unstable direction. Its energies are single points with a search for lower electronic states, on a shifted 2×2×2 mesh, with a smooth cutoff centred on 510 eV, and are extrapolated to no smearing. PBEsol and RPBE have the same structures, scaled to the host's volume in that functional, with no relaxation or search of their own, so a very low barrier can come out negative. They start from r²SCAN's state, or for a foreign guest from V to Ni afresh, with a moment on it.", "search": "The learned potential PET-MAD-S 1.6 let the guest fall, up to six times, to any lower state that it found within 2 Å or behind a barrier under 0.3 eV. It then pulled it in up to 16 directions until it rested in a well 2 Å or more away, and relaxed up to six of those paths. r²SCAN ran up to four of the lowest. From r²SCAN's start, another learned potential then made bands to up to 32 points around the guest, and r²SCAN ran up to three of the lowest. Where r²SCAN met a lower start, both searches proposed again from there, for up to six rounds in all. r²SCAN's lowest band from the last start that moves the guest 1.8 Å or more is given, with any that ends in a well preferred. In 2 of the voids a like guest's result pointed to a much lower path or site, so its path, or its whole structure with this guest in its place, was tried too, with more rounds from any lower start. ", "definitions": "The solution energy is the cell's with the guest, less the host's and that of an atom of the guest's element. Where the host relaxed to a lower state once the guest was taken out, that state is the reference (host_settled_by_eV). The barrier is the path's top over its start, and the top over the element is the sum of those two. Any settling of the glass along the path counts in its top and end. Where the guest's resting place includes the chief moves of a still lower state, which the same cell reached once a guest was taken out in another run, that one is the reference (host_settled_in_another_run_by_eV). An element's reference is its crystal, relaxed in each functional: rhombohedral Sb. A rate is (kT/h) exp(−barrier/kT), with that prefactor assumed, for a guest that is already at the start. It ignores the hop back, and so is no rate of diffusion. Neighbours lie within 0.45 Å of the sum of the two covalent radii. Charges and volumes are Bader's, and are null where the program warned of unstable basins at or beside the guest, and for Be, whose charges proved erratic. Moments are Hirshfeld's, and in a host that is otherwise no magnet a small one on the cell alone may be an artefact. atoms_near lists those within 3.6 Å of the guest, by their x, y and z from it in Å. band is at the one k-point, and gives each image's distance of the guest from its start in Å, and its energy in eV. Of the other bands, an unfinished one was usually stopped as too high, so its top is no saddle, and one to no well ends under 0.05 eV below its top. band's_warnings are the program's own codes. estimated_change_at_a_relaxed_volume_eV comes from the pressures and the bulk modulus, and isn't included in any value.", "lab_check": "This missed its check. It rests on three loose measurements of Cu's activation energy, with a mark of 25% on average. The last probably includes the energy of solution, and our mean top over the element is 58% under it. We found no value that we could use for amorphous Ta–N, Ta–Si–N, Ti–Si–N, W–N or a carbide. In 32 scored cases in metallic glasses the same barrier was on average 53% off, and too low in all. So these single hops' barriers and rates shouldn't be taken for those of long-range diffusion. No solution energy was checked.", "known_errors": "Sites differ, so in nitrides and carbides a case's mean solution energy has a standard error of about 0.24 eV (34% of its typical size), and its mean barrier one of 0.23 eV (18%). In other hosts those are 0.16 eV (26%) and 0.18 eV (16%). A missed path leaves a barrier too high, and a missed site leaves a solution energy too high and usually its barrier too low. A settling of the glass that no run exposed counts as binding, and leaves a solution energy too low. The later rounds of the search lowered the first round's top by over 0.1 eV in 161 of 791 voids. In 5% of hops the motion across the top is chiefly the host's, so the barrier of the guest's own step may differ. In 15 cases, a search twice as hard from another seed moved 90 solution energies by a mean of 0.24 eV (31% of their mean size): 22 down and 14 up by over 0.1 eV, and at worst by 2.0. It moved 88 barriers by a mean of 0.29 eV (22% of their mean size): 22 down and 24 up by over 0.1 eV, and at worst by 2.5. It moved those 15 cases' mean barriers by a mean of 0.16 eV (12% of their mean size). Going from the one k-point to the mesh moved 1309 barriers of voids and vacancies by a mean of 0.05 eV (5% of their mean size), and a 3×3×3 mesh then moved 16 voids' barriers by a mean of 0.02 eV (1% of their mean size). VASP's r²SCAN, on the same structures, differed from 23 barriers by a mean of 0.005 eV (0.5% of their mean size). The test of a top's order left 13 voids' barriers unchanged, 12 of them in metallic glasses. Three more, in trial cells of nitrides, gave no comparison, as the repeat found a lower start. No larger cell was tried.", "the_host": {"cells": "3 periodic cells with no surface, chosen from four or five for a low energy and no strong Bragg peak, though so small a cell can be partly ordered or demixed. Learned potentials quenched them from the melt (NEP89, under 1 GPa, at about 400 K/ps; PET-MAD-S 1.6 at about 200 K/ps), with springs to keep hot anions from pairing. The learned PET-MAD-S 1.6 annealed each briefly and kept whichever of 430 or more local disturbances, swaps of unlike atoms among them, lowered it, and r²SCAN relaxed it to about zero stress. Such a glass can still settle further, and a deposited film can be more porous, less pure or crystalline.", "atoms_in_a_cell": {"Al": 18, "N": 60, "Ti": 42}, "in_r²SCAN_without_spin": {"density_g_cm3": 4.16, "one_cell's_rough_bulk_modulus_GPa": 170, "states_at_the_Fermi_level_per_eV_and_atom": 0.29, "mean_Bader_charges_e": {"Al": 2.34, "N": -1.94, "Ti": 1.77}}}, "over_the_voids": {"solution_energy_eV": {"count": 6, "mean": {"r²SCAN": 1.6, "PBEsol": 1.37, "RPBE": 1.59}, "r²SCAN's_range": [4.1], "r²SCAN's_standard_error": 0.68, "methods'_agreement_beyond_0.05_eV": {"on_each_member's_sign": {"agree": 5, "disagree": 1}, "on_each_pair's_order": {"agree": 15, "disagree": 0}}}, "barrier_eV": {"count": 6, "mean": {"r²SCAN": 2.63, "PBEsol": 2.29, "RPBE": 2.4}, "r²SCAN's_range": [4.16], "r²SCAN's_standard_error": 0.53, "methods'_agreement_beyond_0.05_eV": {"on_each_member's_sign": {"agree": 6, "disagree": 0}, "on_each_pair's_order": {"agree": 15, "disagree": 0}}}, "top_over_the_element_eV": {"count": 6, "mean": {"r²SCAN": 4.22, "PBEsol": 3.66, "RPBE": 3.99}, "r²SCAN's_range": [2.81, 7.33], "r²SCAN's_standard_error": 0.81, "methods'_agreement_beyond_0.05_eV": {"on_each_member's_sign": {"agree": 6, "disagree": 0}, "on_each_pair's_order": {"agree": 12, "disagree": 1, "too_close_to_tell": 2}}}}, "voids": [{"cell": 1, "doubts": ["Some of these results are doubtful; see the notes after them."], "barrier_eV": {"PBEsol": 0.37, "RPBE": 0.98}, "end_over_start_eV": {"PBEsol": -1.58, "RPBE": -1.16}, "log10_of_the_hop's_rate_per_s": {"100 °C": {"r²SCAN": 1.3, "PBEsol": 7.9, "RPBE": -0.4, "spread": 8.3}, "400 °C": {"r²SCAN": 6.7, "PBEsol": 10.4, "RPBE": 5.8, "spread": 4.6}}, "host_settled_in_another_run_by_eV": {"r²SCAN": 0.12}, "in_r²SCAN": {"start's_distance_from_the_void_Å": 1.4, "at_the_start": {"neighbours": {"Al": {"count": 1, "shortest_Å": 3.01, "mean_Å": 3.01}, "N": {"count": 2, "shortest_Å": 2.18, "mean_Å": 2.3}, "Ti": {"count": 4, "shortest_Å": 2.62, "mean_Å": 2.77}}, "charge_e": -0.23, "volume_Å³": 25.4, "moment_μB": 0.0, "cell's_moment_μB": 1.2}, "host_atoms_displaced_over_1_Å_at_the_start": {"N": 2, "Ti": 1}, "rise_in_the_cell's_pressure_on_insertion_GPa": 4.36, "estimated_change_at_a_relaxed_volume_eV": {"solution_energy": -0.48, "barrier": 0.4}, "at_the_top": {"neighbours": {"N": {"count": 1, "shortest_Å": 2.24, "mean_Å": 2.24}, "Ti": {"count": 6, "shortest_Å": 2.75, "mean_Å": 3.07}}, "charge_e": -0.24, "volume_Å³": 28.3, "moment_μB": 0.0, "cell's_moment_μB": 0.2}, "moving_most_across_the_top": "Ti, 5.4 Å from the guest", "at_the_end": {"neighbours": {"Al": {"count": 1, "shortest_Å": 2.76, "mean_Å": 2.76}, "Ti": {"count": 3, "shortest_Å": 2.61, "mean_Å": 2.65}}, "charge_e": -1.04, "volume_Å³": 33.4, "moment_μB": 0.0}, "jump_Å": 3.2, "neighbours_left_behind": 6, "other_atoms_that_moved_over_1_Å": ["N 2.7", "N 2.3", "Ti 1.6", "Ti 1.5", "Ti 1.0"], "band": [[0.0, 0.0], [1.3, 0.23], [1.4, 0.66], [1.6, 0.26], [1.6, 0.51], [1.8], [1.7, 0.84], [1.8, 0.35], [2.1, 0.47], [3.2, 0.09], [3.2, -1.33]], "other_bands'_tops_eV": ["2.22", "3.41 (unfinished)", "5.45 (unfinished)", "5.48 (unfinished)", "2.36 (unfinished)"], "moved_with_spin": false, "rise_in_the_cell's_pressure_from_start_to_top_GPa": -2.59}, "notes_on_the_results": {"doubts": ["The motion across the top is chiefly that of other atoms, so the barrier of the hopping atom's own step may differ."]}}, {"cell": 1, "solution_energy_eV": {"r²SCAN": 1.61, "PBEsol": 1.31, "RPBE": 1.67}, "barrier_eV": {"r²SCAN": 1.24, "PBEsol": 1.1, "RPBE": 1.07}, "top_over_the_element_eV": {"r²SCAN": 2.85, "PBEsol": 2.41, "RPBE": 2.74}, "end_over_start_eV": {"r²SCAN": 0.12, "PBEsol": 0.2, "RPBE": 0.12}, "log10_of_the_hop's_rate_per_s": {"100 °C": {"r²SCAN": -3.8, "PBEsol": -2.0, "RPBE": -1.6, "spread": 2.2}, "400 °C": {"r²SCAN": 3.9, "PBEsol": 4.9, "RPBE": 5.1, "spread": 1.2}}, "in_r²SCAN": {"start's_distance_from_the_void_Å": 1.0, "at_the_start": {"neighbours": {"Al": {"count": 2, "shortest_Å": 2.52, "mean_Å": 2.77}, "N": {"count": 1, "shortest_Å": 2.13, "mean_Å": 2.13}, "Ti": {"count": 3, "shortest_Å": 2.74, "mean_Å": 2.87}}, "charge_e": -0.52, "volume_Å³": 28.2, "moment_μB": 0.0}, "host_atoms_displaced_over_1_Å_at_the_start": {}, "rise_in_the_cell's_pressure_on_insertion_GPa": 2.51, "estimated_change_at_a_relaxed_volume_eV": {"solution_energy": -0.22, "barrier": -0.01}, "at_the_top": {"neighbours": {"Al": {"count": 2, "shortest_Å": 2.75, "mean_Å": 2.79}, "N": {"count": 1, "shortest_Å": 2.14, "mean_Å": 2.14}, "Ti": {"count": 3, "shortest_Å": 2.51, "mean_Å": 2.64}}, "charge_e": -0.41, "volume_Å³": 25.9, "moment_μB": 0.0, "atoms_near": "N -2.11 -0.27 0.24; Ti -1.00 -2.03 -1.10; Ti 2.35 1.15 0.13; N 2.34 -0.56 1.18; Al -1.48 -0.50 2.27; Ti 1.64 -2.24 0.21; Al -0.03 1.82 -2.16; N -1.39 2.48 -1.10; Al -2.77 1.30 -0.63; N 1.86 1.88 -1.68; N 1.19 1.71 2.35; N 0.15 -1.16 3.06; N -1.04 0.75 -3.28; N 0.64 -3.26 -1.30"}, "moving_most_across_the_top": "the guest", "at_the_end": {"neighbours": {"Al": {"count": 2, "shortest_Å": 2.66, "mean_Å": 2.66}, "Ti": {"count": 5, "shortest_Å": 2.57, "mean_Å": 2.65}}, "charge_e": -1.36, "volume_Å³": 28.2, "moment_μB": 0.0}, "jump_Å": 2.55, "neighbours_left_behind": 3, "other_atoms_that_moved_over_1_Å": [], "band": [[0.0, 0.0], [0.2, 0.17], [0.4, 0.71], [0.7, 1.26], [1.2, 1.07], [1.8, 0.66], [2.2, 0.35], [2.5, 0.2]], "other_bands'_tops_eV": ["1.26", "1.26", "4.99 (unfinished)"], "moved_with_spin": false, "rise_in_the_cell's_pressure_from_start_to_top_GPa": 0.06}}, {"cell": 2, "took_the_site_of_a_host_atom": "Al", "solution_energy_eV": {"r²SCAN": 1.99, "PBEsol": 1.93, "RPBE": 1.96}, "barrier_eV": {"r²SCAN": 4.16, "PBEsol": 3.88, "RPBE": 3.75}, "top_over_the_element_eV": {"r²SCAN": 6.15, "PBEsol": 5.81, "RPBE": 5.71}, "end_over_start_eV": {"r²SCAN": 3.58, "PBEsol": 3.34, "RPBE": 3.19}, "log10_of_the_hop's_rate_per_s": {"100 °C": {"r²SCAN": -43.3, "PBEsol": -39.5, "RPBE": -37.8, "spread": 5.5}, "400 °C": {"r²SCAN": -18.0, "PBEsol": -15.9, "RPBE": -15.0, "spread": 3.0}}, "host_settled_in_another_run_by_eV": {"r²SCAN": 0.27}, "in_r²SCAN": {"start's_distance_from_the_void_Å": 1.5, "at_the_start": {"neighbours": {"Al": {"count": 1, "shortest_Å": 3.03, "mean_Å": 3.03}, "Ti": {"count": 6, "shortest_Å": 2.82, "mean_Å": 2.98}}, "charge_e": -1.11, "volume_Å³": 34.3, "moment_μB": 0.0, "cell's_moment_μB": 1.7, "atoms_near": "Ti 0.62 2.62 0.82; Ti 2.36 1.11 -1.09; Ti 0.82 -2.40 -1.31; Al 1.11 -1.31 2.50; Ti -1.36 -0.98 -2.54; Ti -2.47 1.78 -0.03; N 2.53 -0.93 -1.47; N -0.95 2.95 -0.36; N -2.67 0.38 -1.62; Ti 2.62 0.74 1.78; N 1.08 0.45 3.09; N 2.71 -1.46 1.58; N -0.92 -2.78 -1.93; N -0.21 -2.53 2.43; Ti 1.51 -0.50 -3.20"}, "host_atoms_displaced_over_1_Å_at_the_start": {"Al": 1, "N": 10, "Ti": 2}, "rise_in_the_cell's_pressure_on_insertion_GPa": 3.98, "estimated_change_at_a_relaxed_volume_eV": {"solution_energy": -0.38, "barrier": -0.29}, "at_the_top": {"neighbours": {"Al": {"count": 1, "shortest_Å": 2.53, "mean_Å": 2.53}, "Ti": {"count": 5, "shortest_Å": 2.5, "mean_Å": 2.91}}, "charge_e": -1.06, "volume_Å³": 32.4, "moment_μB": 0.0, "cell's_moment_μB": 0.4, "atoms_near": "Ti 2.32 -0.69 -0.60; Al -1.61 1.94 0.04; Ti -2.06 -1.50 0.84; N -2.50 0.48 1.15; N -1.43 -0.95 -2.31; Ti 0.74 -1.82 2.16; N 2.49 1.47 -0.48; Ti 2.36 1.27 1.42; N 2.63 -0.99 1.27; N -0.56 3.26 -0.79; N -0.86 -2.88 1.60; Ti 1.23 2.69 -1.74; N -2.73 1.53 -1.42; N 2.05 -2.67 -0.91"}, "moving_most_across_the_top": "the guest", "at_the_end": {"neighbours": {"Al": {"count": 1, "shortest_Å": 2.61, "mean_Å": 2.61}, "N": {"count": 1, "shortest_Å": 2.06, "mean_Å": 2.06}, "Ti": {"count": 5, "shortest_Å": 2.53, "mean_Å": 2.99}}, "charge_e": -0.31, "volume_Å³": 27.4, "moment_μB": 0.0, "cell's_moment_μB": 0.8}, "jump_Å": 3.67, "neighbours_left_behind": 6, "other_atoms_that_moved_over_1_Å": ["N 1.7", "Ti 1.4", "Ti 1.1"], "band": [[0.0, 0.0], [0.1, 0.04], [0.1, 0.2], [0.2, 0.21], [0.4, 0.33], [0.3, 1.6], [0.5, 2.27], [1.5, 3.45], [2.5, 4.02], [3.4, 3.58], [3.7, 3.41]], "moved_with_spin": false, "rise_in_the_cell's_pressure_from_start_to_top_GPa": 1.31}}, {"cell": 2, "solution_energy_eV": {"r²SCAN": 4.1, "PBEsol": 3.74, "RPBE": 3.9}, "barrier_eV": {"r²SCAN": 3.23, "PBEsol": 2.93, "RPBE": 2.9}, "top_over_the_element_eV": {"r²SCAN": 7.33, "PBEsol": 6.67, "RPBE": 6.8}, "end_over_start_eV": {"r²SCAN": 0.1, "PBEsol": -0.08, "RPBE": 0.14}, "log10_of_the_hop's_rate_per_s": {"100 °C": {"r²SCAN": -30.8, "PBEsol": -26.7, "RPBE": -26.3, "spread": 4.5}, "400 °C": {"r²SCAN": -11.1, "PBEsol": -8.8, "RPBE": -8.6, "spread": 2.5}}, "in_r²SCAN": {"start's_distance_from_the_void_Å": 2.1, "at_the_start": {"neighbours": {"Al": {"count": 3, "shortest_Å": 2.47, "mean_Å": 2.55}, "Ti": {"count": 4, "shortest_Å": 2.87, "mean_Å": 2.95}}, "charge_e": -1.53, "volume_Å³": 31.0, "moment_μB": 0.0, "cell's_moment_μB": 0.7}, "host_atoms_displaced_over_1_Å_at_the_start": {"Al": 1, "N": 1}, "rise_in_the_cell's_pressure_on_insertion_GPa": 3.94, "estimated_change_at_a_relaxed_volume_eV": {"solution_energy": -0.38, "barrier": -0.01}, "at_the_top": {"neighbours": {"Al": {"count": 3, "shortest_Å": 2.68, "mean_Å": 2.68}, "N": {"count": 2, "shortest_Å": 2.23, "mean_Å": 2.25}, "Ti": {"count": 2, "shortest_Å": 2.68, "mean_Å": 2.87}}, "charge_e": null, "moment_μB": 0.0, "cell's_moment_μB": 0.1}, "moving_most_across_the_top": "N, 2.2 Å from the guest", "at_the_end": {"neighbours": {"Al": {"count": 4, "shortest_Å": 2.54, "mean_Å": 2.84}, "N": {"count": 1, "shortest_Å": 2.31, "mean_Å": 2.31}, "Ti": {"count": 4, "shortest_Å": 2.71, "mean_Å": 2.82}}, "charge_e": -0.67, "volume_Å³": 25.2, "moment_μB": 0.0, "cell's_moment_μB": 0.1}, "jump_Å": 2.9, "neighbours_left_behind": 4, "other_atoms_that_moved_over_1_Å": ["N 3.0", "Al 1.4", "N 1.4", "Ti 1.1"], "band": [[0.0, 0.0], [0.1, 0.02], [0.1, 0.03], [0.1, 1.1], [0.7, 2.27], [1.4, 3.23], [1.7, 2.44], [2.7, 1.95], [3.0, 1.42], [3.0, 0.32], [2.9, 0.08]], "band's_warnings": ["neb_end_point"], "moved_with_spin": false, "rise_in_the_cell's_pressure_from_start_to_top_GPa": 0.03}}, {"cell": 3, "solution_energy_eV": {"r²SCAN": -0.09, "PBEsol": -0.2, "RPBE": 0.13}, "barrier_eV": {"r²SCAN": 2.91, "PBEsol": 2.48, "RPBE": 2.65}, "top_over_the_element_eV": {"r²SCAN": 2.81, "PBEsol": 2.28, "RPBE": 2.78}, "end_over_start_eV": {"r²SCAN": 0.92, "PBEsol": 0.65}, "log10_of_the_hop's_rate_per_s": {"100 °C": {"r²SCAN": -26.3, "PBEsol": -20.7, "RPBE": -23.0, "spread": 5.6}, "400 °C": {"r²SCAN": -8.6, "PBEsol": -5.4, "RPBE": -6.7, "spread": 3.2}}, "in_r²SCAN": {"start's_distance_from_the_void_Å": 1.8, "at_the_start": {"neighbours": {"Al": {"count": 1, "shortest_Å": 2.58, "mean_Å": 2.58}, "Ti": {"count": 7, "shortest_Å": 2.78, "mean_Å": 2.98}}, "charge_e": -1.46, "volume_Å³": 32.0, "moment_μB": 0.0, "cell's_moment_μB": 1.6}, "host_atoms_displaced_over_1_Å_at_the_start": {"N": 2, "Ti": 1}, "rise_in_the_cell's_pressure_on_insertion_GPa": 2.5, "estimated_change_at_a_relaxed_volume_eV": {"solution_energy": -0.16, "barrier": -0.02}, "at_the_top": {"neighbours": {"Al": {"count": 1, "shortest_Å": 2.65, "mean_Å": 2.65}, "N": {"count": 1, "shortest_Å": 2.14, "mean_Å": 2.14}, "Ti": {"count": 5, "shortest_Å": 2.61, "mean_Å": 3.01}}, "charge_e": -0.71, "volume_Å³": 31.2, "moment_μB": 0.0, "atoms_near": "N 0.09 -1.90 0.99; Ti -2.25 0.94 0.93; Al 1.39 -1.22 -1.89; Ti -0.41 2.72 0.08; Ti -0.68 1.29 -2.58; N 0.89 2.35 -1.77; Al -1.39 -1.93 2.07; Ti 1.51 -2.90 0.19; Al 2.31 2.31 -0.44; N 2.85 -1.56 -0.69; N 0.45 -2.82 -1.73; Ti -1.18 -3.19 -0.42; N -1.11 2.49 2.14; N -1.17 -0.33 -3.35"}, "moving_most_across_the_top": "the guest", "at_the_end": {"neighbours": {"Al": {"count": 1, "shortest_Å": 2.77, "mean_Å": 2.77}, "Ti": {"count": 6, "shortest_Å": 2.63, "mean_Å": 2.92}}, "charge_e": -1.32, "volume_Å³": 32.7, "moment_μB": 0.0, "cell's_moment_μB": 0.8}, "jump_Å": 2.32, "neighbours_left_behind": 5, "other_atoms_that_moved_over_1_Å": ["N 2.7", "Ti 2.2", "N 1.9", "N 1.4", "N 1.3", "Ti 1.2", "Ti 1.2"], "band": [[0.0, 0.0], [0.1, 1.52], [0.1, 1.83], [0.2, 0.67], [0.3, 0.38], [0.4, 1.33], [1.0, 2.39], [2.0, 2.79], [2.2, 2.26], [2.3, 1.35], [2.3, 0.84]], "other_bands'_tops_eV": ["6.46 (unfinished)", "5.00 (unfinished)", "6.18 (unfinished)"], "moved_with_spin": false, "rise_in_the_cell's_pressure_from_start_to_top_GPa": 0.14}}, {"cell": 3, "solution_energy_eV": {"PBEsol": -0.73, "RPBE": -0.31}, "barrier_eV": {"r²SCAN": 3.35, "PBEsol": 3.0, "RPBE": 3.05}, "top_over_the_element_eV": {"r²SCAN": 2.96, "PBEsol": 2.27, "RPBE": 2.74}, "end_over_start_eV": {"r²SCAN": 2.52, "PBEsol": 2.42, "RPBE": 2.48}, "log10_of_the_hop's_rate_per_s": {"100 °C": {"r²SCAN": -32.4, "PBEsol": -27.6, "RPBE": -28.3, "spread": 4.8}, "400 °C": {"r²SCAN": -12.0, "PBEsol": -9.3, "RPBE": -9.7, "spread": 2.7}}, "in_r²SCAN": {"start's_distance_from_the_void_Å": 3.9, "at_the_start": {"neighbours": {"Al": {"count": 2, "shortest_Å": 2.77, "mean_Å": 2.81}, "Ti": {"count": 6, "shortest_Å": 2.75, "mean_Å": 2.93}}, "charge_e": -1.47, "volume_Å³": 32.8, "moment_μB": 0.0, "atoms_near": "Ti -2.55 1.03 0.03; Al 1.43 0.63 -2.29; Ti -0.16 2.69 0.79; Ti -2.02 -1.87 -0.58; Al -1.81 -0.93 2.00; Ti -1.54 0.40 -2.48; Ti 0.56 -2.16 -1.95; N 2.27 -0.93 -1.75; N -0.04 -1.19 2.78; N -1.31 -1.56 -2.45; N 0.25 2.05 2.51; Ti 0.02 -2.96 1.38; N 1.73 2.96 0.36; N 1.37 -3.21 -0.37"}, "host_atoms_displaced_over_1_Å_at_the_start": {"N": 3, "Ti": 2}, "rise_in_the_cell's_pressure_on_insertion_GPa": 2.14, "estimated_change_at_a_relaxed_volume_eV": {"solution_energy": -0.12, "barrier": -0.08}, "at_the_top": {"neighbours": {"Al": {"count": 1, "shortest_Å": 2.55, "mean_Å": 2.55}, "Ti": {"count": 5, "shortest_Å": 2.51, "mean_Å": 2.68}}, "charge_e": -1.36, "volume_Å³": 29.2, "moment_μB": 0.0, "cell's_moment_μB": 0.7, "atoms_near": "Ti -1.36 0.01 -2.11; Ti 1.17 -1.47 1.71; Al 0.37 1.82 1.76; Ti -1.11 2.47 -0.35; Ti -2.72 0.05 0.52; Ti 1.83 -0.53 -2.09; N -0.18 -2.90 0.75; N -2.60 1.20 -1.17; N 0.33 0.48 -3.08; N 1.55 0.51 2.68; Al -1.28 -2.70 -1.00; N 2.79 -1.69 -0.62; Ti -1.75 -2.25 2.05"}, "moving_most_across_the_top": "the guest", "at_the_end": {"neighbours": {"Al": {"count": 2, "shortest_Å": 2.77, "mean_Å": 2.78}, "Ti": {"count": 6, "shortest_Å": 2.53, "mean_Å": 2.77}}, "charge_e": -1.51, "volume_Å³": 30.0, "moment_μB": 0.0, "cell's_moment_μB": 0.8}, "jump_Å": 3.27, "neighbours_left_behind": 4, "other_atoms_that_moved_over_1_Å": ["N 2.2", "Ti 1.6"], "band": [[0.0, 0.0], [0.0, 0.19], [0.2, 1.47], [0.3, 1.53], [1.2, 2.97], [2.2, 3.44], [2.5, 3.07], [2.8, 2.65], [3.0, 2.85], [3.0, 2.98], [3.3, 2.67]], "band's_warnings": ["neb_end_point"], "other_bands'_tops_eV": ["2.21 (to no well)", "2.83 (to no well)"], "moved_with_spin": false, "rise_in_the_cell's_pressure_from_start_to_top_GPa": 0.67}}], "run_times": ["a search for paths on the learned potential PET-MAD-S 1.6 (121 atoms): 5,394 s on 16 vCPUs (Intel Xeon).", "r²SCAN relaxations and elastic bands in our DFT code, for a guest in a void, 14 runs (121 atoms): 27 to 98 s each on one H100.", "searches for saddles and their ends with a learned potential, and not DFT, 7 runs (121 atoms): 7 to 61 s each on one shared H100.", "a search for paths on the learned potential PET-MAD-S 1.6, 2 runs (121 atoms): 879 to 3,576 s each on 4 vCPUs (AMD EPYC).", "searches for lower electronic states, and single points in r²SCAN, PBEsol and RPBE, in our DFT code, 7 runs (120 to 121 atoms): 42 to 191 s each on one H100.", "r²SCAN relaxation of an element's crystal in our DFT code (2 atoms): 18 s on 8 vCPUs (AMD EPYC).", "PBEsol relaxation of an element's crystal in our DFT code (2 atoms): 12 s on 8 vCPUs (AMD EPYC).", "RPBE relaxation of an element's crystal in our DFT code (2 atoms): 16 s on 8 vCPUs (AMD EPYC).", "searches for lower electronic states, and single points in r²SCAN, PBEsol and RPBE, in our DFT code, 2 runs (120 atoms): 34 to 71 s each on one H200."]}